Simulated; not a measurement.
{"formula": "Lu11Y5O24", "space_group": "C2", "property": "spin–orbit splittings at the band edges", "method": {"name": "r²SCAN with spin–orbit coupling", "program": "dft", "known_error": "In our tests on 11 semiconductors with no atom heavier than tellurium, r²SCAN's split-off energies were typically 5% under the measured ones (in Carrier and Wei, arXiv:cond-mat/0403409), while its gaps are usually too narrow, and its spin splittings have had only one test against measurement (Sakano et al., arXiv:1205.3005)."}, "notes": ["The bands, and so the gap, were made self-consistent with spin–orbit coupling, with no atom moved.", "r²SCAN puts lutetium's filled 4f level too high, so it may form the valence top here or mix into it, where a real crystal's doesn't.", "The remaining notes are on the crystal's structure and ground state.", "The gap in r²SCAN is typically 20 to 30% too narrow, by our tests."], "structure": {"cell": {"a": 14.745, "b": 10.435, "c": 10.433, "beta": 134.96}, "sites": [["Lu", "2a", 0, 0, 0], ["Lu", "2a", 0, 0.5003, 0], ["Lu", "2b", 0, 0.4363, 0.5], ["Lu", "4c", 0.0318, 0.219, 0.7824], ["Lu", "4c", 0.0324, 0.7177, 0.2821], ["Lu", "4c", 0.2493, 0.4687, 0.0307], ["Lu", "4c", 0.2495, 0.4681, 0.5318], ["Y", "2b", 0, 0.9371, 0.5], ["Y", "4c", 0.2494, 0.2176, 0.2493], ["Y", "4c", 0.2491, 0.7194, 0.2482], ["O", "4c", 0.1065, 0.3486, 0.0071], ["O", "4c", 0.1066, 0.5877, 0.5071], ["O", "4c", 0.1064, 0.8488, 0.2059], ["O", "4c", 0.1088, 0.0901, 0.7104], ["O", "4c", 0.1187, 0.6183, 0.9756], ["O", "4c", 0.1195, 0.1182, 0.2631], ["O", "4c", 0.1196, 0.3175, 0.4768], ["O", "4c", 0.1208, 0.8172, 0.766], ["O", "4c", 0.1502, 0.0747, 0.0201], ["O", "4c", 0.15, 0.3626, 0.7804], ["O", "4c", 0.151, 0.5749, 0.2811], ["O", "4c", 0.1527, 0.8593, 0.5208]], "relaxed_in": "r²SCAN", "starting_structure": "a guess, made by putting other elements into another crystal's structure, and relaxing or resizing it with learned potentials"}, "values": {"r²SCAN_gap_without_the_coupling_eV": 4.34, "r²SCAN_gap_with_the_coupling_eV": 4.18, "valence_top_at": "Γ", "conduction_bottom_at": "Γ", "valence_spin_splitting_meV": 0, "valence_spin_splitting_coefficient_α_eV_Å": 0.05, "conduction_spin_splitting_meV": 0, "conduction_spin_splitting_coefficient_α_eV_Å": "under 0.05"}, "ground_state": {"method": "r²SCAN", "program": "dft", "energy_above_hull_meV_per_atom": 2, "magnetic_order": "none"}, "notes_on_the_results": {"notes": ["Without the coupling, the valence edge at Γ has three levels within 33 meV. With it, the second pair of levels there lies 71 meV lower than the first, and the third 84 meV lower. The closest fit to one threefold level has a split-off energy of 40 meV. That doesn't count as a value, since the fit misses one of the levels by 24 meV.", "Without the coupling, the conduction edge isn't a threefold level that lies clear of the other bands, so it gets no split-off energy.", "Spins at the valence edge: the band's two branches lie within 1 meV of each other. Near Γ they part by 2αk, with a linear coefficient α of 0.05 eV Å roughly along [1 0 2], under 0.05 along [0 1 0], and next to nothing at right angles to both. The spins turn the opposite way to k as k goes round the point, in Dresselhaus's pattern. Their component along any one axis makes up at most 72% of their squared length, with each direction of k weighted by its splitting squared. But the spin–orbit field that splits the branches keeps less to one axis than the spins do, since they follow it more fully along some axes than along others. The field's share, which is the largest α² over the sum of α² along α's three principal axes, is 63%, and counts as the overall share. Rashba's pattern makes up 2% of the spins' squared length, with the same weights.", "Spins at the conduction edge: the band's two branches lie within 1 meV of each other. Near Γ they have no splitting that is linear in k, or one with a coefficient under 0.05 eV Å."]}, "run_times": {"this_property": ["r²SCAN+SOC single point with band energies (40 atoms, 24 k-points, with a search for the band edges over many further k-points): 6.1 min on 16 vCPUs (AMD EPYC)."]}}